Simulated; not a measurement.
{"formula": "AgGaS2", "space_group": "I-42d", "property": "point defect", "of": {"defect": "Si on Ga's site"}, "method": {"name": "DD-RSH-CAM supercell at one k-point, with the atoms held where r²SCAN left them after a search in PBEsol, and corrected for its size", "program": "VASP 6.6.1, with our DFT code for the band gap and the permittivities, and pydefect 0.10.1 for the correction", "known_error": "Seventeen donors' levels were 0.19 eV from measured ones on average, but the six deeper than 0.1 eV were 0.4 off and the worst 1.7."}, "notes": ["Charges from +1 to −1 were calculated, in a supercell of 48 atoms whose images lie 10.5 Å apart. There, at one mean-value k-point, away from Γ, VASP relaxed nine defect structures with PBEsol, and then, with r²SCAN, the best at each charge that the defect held. A relaxation stops, often at its first step in the second functional, once it is predicted to gain under 4 meV more in the first or 8 meV in the second, and that gain is counted. One that runs out of steps may have up to 50 meV left. The size correction (after Kumagai and Oba) uses a static permittivity of 9.0 to 9.1 by axis.", "VASP then ran DD-RSH-CAM on four of the defect's structures and on the perfect cell, with the atoms held. Those are the states that were stable in r²SCAN or might become so, and the hybrid hasn't tested any other charge. The valence-band top is the perfect cell's highest level, moved by r²SCAN's step from its k-point to the true top, and the gap of 2.8 eV is DD-RSH-CAM's by our DFT code. DD-RSH-CAM's share of exact exchange falls from 100% at short range to 16% at long range, which is the inverse of the crystal's electronic permittivity, and is half way between at 0.4 Å.", "Only the nearest neighbours are listed, so longer bonds may be left out.", "A shallow level's depth isn't the hybrid's own, since the model takes its mass and permittivity from the study in r²SCAN.", "The remaining notes are on the crystal's structure and ground state.", "r²SCAN puts Cu's and Ag's filled d levels too high, so such a compound's gap is typically 0.6 to 1.1 eV too narrow, and can close."], "caution": "Some of these results are doubtful; see the notes after them.", "values": {"host_band_gap_eV": 2.79, "stable_charges": [1, 0], "transition_levels": [{"charges": "+1/0", "above_valence_band_eV": 2.76, "below_conduction_band_eV": 0.03, "kind": "shallow donor"}]}, "structure": {"cell": {"a": 5.756, "c": 10.391}, "sites": [["Ag", "4a", 0, 0, 0], ["Ga", "4b", 0, 0, 0.5], ["S", "8d", 0.2893, 0.25, 0.125]], "relaxed_in": "r²SCAN", "starting_structure": "a measured one from the Crystallography Open Database"}, "ground_state": {"method": "r²SCAN", "program": "our DFT code", "energy_above_hull_meV_per_atom": 0, "magnetic_order": "none"}, "notes_on_the_results": {"notes": ["As the Fermi level rises through the gap, the defect's charge goes from +1 to 0. (+1/0) is shallow: no deeper state of its electron was found, and a hydrogen-like model with a calculated band mass of 0.19 free-electron masses binds it by roughly 0.032 eV. No negative state was found to be stable in the gap (though the crossing (+1/−1) lies only 0.24 eV inside the conduction band).", "Counting from the valence-band top, the study from r²SCAN's energies, in HSE06's gap of 2.2 eV, has (+1/0) shallow, about 0.032 eV from the conduction-band bottom by a hydrogen-like model.", "At a charge of +1, it has 4 S at 2.15 Å, where Ga had 4 S at 2.29 Å.", "These further numbers aren't settled. Another state at a charge of 0 isn't counted, since some of the charge is in a band. If it is counted, then by DD-RSH-CAM's own states, at +1, 0 and −1, (+1/0) lies 0.44 eV inside the conduction band. The energy of so spread an electron depends on the cell. At its one k-point, the perfect crystal's lowest empty level lies 1.01 eV above the conduction-band bottom, and the electron gains up to 0.29 eV by exchange with itself."]}, "run_times": {"this_property": ["Our DFT code, r²SCAN DFPT permittivity and Born charges with their ground state (8 atoms, 5×5×5 k-mesh, further k-points of its own for the field's response): 19 s on 16 vCPUs (AMD EPYC).", "Our DFT code, RPA@r²SCAN dielectric matrix at one q-point with its ground state (8 atoms, 4 k-points, 718 empty bands, 150 eV screening cutoff): 12 s on 16 vCPUs (AMD EPYC).", "Our DFT code, DD-RSH-CAM single point (8 atoms, 75 k-points): 46 s on 16 vCPUs (Intel Xeon).", "Our DFT code, DD-RSH-CAM's screened stand-in single point with band energies (8 atoms, 75 k-points, bands at 1 k-point): 40 s on 16 vCPUs (AMD EPYC).", "Our DFT code, r²SCAN single point (8 atoms, 75 k-points): 6 s on 4 vCPUs (AMD EPYC).", "Our DFT code, HSE06 single point with band energies (8 atoms, 75 k-points, bands at 1 k-point): 32 s on 16 vCPUs (AMD EPYC).", "Our DFT code, r²SCAN single point with band energies (8 atoms, 5×5×5 k-mesh, bands at 4 k-points): 8 s on 4 vCPUs (AMD EPYC).", "Our DFT code, r²SCAN DFPT Γ-point phonons, permittivity and Born charges with their ground state (8 atoms, 5×5×5 k-mesh, further k-points of its own for the field's response): 34 s on 16 vCPUs (AMD EPYC).", "pydefect, finite-size charge corrections, 14 runs: 2 to 3 s each on 4 vCPUs, summing to 32 s.", "Its runs, timed or not, include those on the perfect crystal, and the semilocal search for the defect's structures."]}}